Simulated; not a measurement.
{"material": "P2₁/m HfTe₃(001) on P6₃/mcm Sc₅Ge₃(10-10)", "family": "joints between two conductors", "design": {"substrate": "Sc5Ge3", "film": "HfTe3", "fit": 1}, "method": "One abrupt interface between two stoichiometric slabs in vacuum, at 0 K, with the film strained to the substrate. Indices are on the axes of each space group's standard setting. Each crystal was relaxed beforehand in r²SCAN+rVV10 in VASP. The learned potential PET-MAD ranked its faces and endings, and with D3 chose the arrangement, and but for magnetic metals and some other magnets set the film's thinning and inner displacements and each slab's far face, which DFT holds as they are. r²SCAN+rVV10 in our DFT code (PAW, 480 eV, dipole correction) relaxed up to 6 Å on each side of the interface, and the same atoms of each slab alone, for up to three pairs of endings. The values are those of the pair with the highest work of separation less the cost of its two cuts, which is the potential's less what the bare slabs gain in DFT.", "check_against_measurements": {"summary": "The works were compared with published values for 30 pairs. The 6 pairs of solid elements, whose values rest on estimated surface energies, were 0.27 J/m² off (root mean square), but the 24 of a metal on a carbide, nitride or boride, mostly measured as liquid drops and then raised by 28% (the median by which the solid metals' calculated surface energies exceed their liquids' measured surface tensions), were 1.3 J/m² too high on average, and their differences hardly beat predicting none (1.15 against 1.26 J/m²). The work functions of 41 faces, nearly all of elements, were 0.31 eV off, and 0.11 eV too low on average. Works between other compounds, and the distance, are unchecked. About a fifth of the library was added after this comparison: most of its magnets, ordered alloys and semimetals, every crystal of over 24 atoms, and those with Pr, Nd or a noble gas.", "properties": {"work of separation": {"bar": "missed, with an error in a change of 1.18 J/m², against a bar of 0.45 and 1.44 for predicting no change", "least_change_taken_as_resolved": "1.45 J/m²"}, "contact potential": {"bar": "missed, with an error in a change of 0.41 eV, against a bar of 0.30 and 0.82 for predicting no change", "least_change_taken_as_resolved": "0.45 eV"}}}, "warnings": ["Nothing tests how far the two crystals would react in time, or whether this interface could be grown. Other faces, endings or oxygen contents can give very different values."], "caution": "Some of these results are doubtful; see the notes after them.", "substrate": {"formula": "Sc5Ge3", "space_group": "P6_3/mcm", "lattice_lengths_A": [7.926, 7.926, 5.889], "face": "(10-10)", "cells_in_the_ending": 1, "outer_planes_before_relaxing": "Sc₂, Sc₂ at 0.6 Å, Ge₂ at 1.0 Å, Ge₂ at 2.5 Å", "on_the_relaxed_bare_face": "each element's outermost atom lies at a depth of 0.0 Å for Sc and 0.7 Å for Ge", "bare_work_function_eV": 3.16}, "film": {"formula": "HfTe3", "space_group": "P2_1/m", "lattice_lengths_A": [5.902, 3.93, 10.174], "face": "(001)", "cells_in_the_ending": 1, "outer_planes_before_relaxing": "Te₂, Hf at 1.7 Å, Te at 2.8 Å", "on_the_relaxed_bare_face": "each element's outermost atom lies at a depth of 0.0 Å for Te and 1.7 Å for Hf", "note": "The lattice lengths are the unstrained crystal's, and the bare levels the strained film's.", "bare_work_function_eV": 4.9}, "fit": "2 cells of HfTe₃(001) on 1 of Sc₅Ge₃(10-10), with [100] along [0001], in 46.7 Å² and 64 atoms; the film is strained by +0.8% and −0.2% in the plane and −0.1% along its normal", "values": {"work_of_separation_J_per_m2": 2.04, "shortest_distance_across_A": 2.8, "contact_potential_eV": 1.74}, "standard_errors": {}, "definitions": {"work_of_separation_J_per_m2": "The energy to part the interface into two relaxed slabs, with the film still strained.", "shortest_distance_across_A": "The shortest distance between an atom of the substrate and one of the film.", "contact_potential_eV": "The film's work function less the substrate's, on the bare faces that join."}, "search": ["the learned potential PET-MAD, with D3's dispersion, relaxed 30 placings of 3 pairs of endings, and has a work of separation of 2.17 J/m² for this one", "Sc₅Ge₃ ends, before relaxing and in one cell of its face, in Sc₂, Sc₂ at 0.6 Å, Ge₂ at 1.0 Å, Ge₂ at 2.5 Å", "HfTe₃ ends, before relaxing and in one cell of its face, in Te₂, Hf at 1.7 Å, Te at 2.8 Å"], "other_endings": ["in the same DFT with Sc₅Ge₃ ending in Sc₂Ge₂, Sc₂ at 1.7 Å, Sc₂ at 2.3 Å, Ge₂ at 2.7 Å, which ranks 0.93 J/m² behind: contact potential +1.60 eV and work of separation 1.11 J/m², with a bare work function of 3.30 eV for Sc₅Ge₃ and Te–Ge nearest across (its joined cell's furthest atom, of Sc, moved 0.37 Å)", "in the same DFT with Sc₅Ge₃ ending in Ge₂, Sc₂ at 0.4 Å, Sc₂ at 1.0 Å, Sc₂Ge₂ at 2.7 Å, which ranks 1.05 J/m² behind: contact potential +0.30 eV and work of separation 0.95 J/m², with a bare work function of 4.60 eV for Sc₅Ge₃ and Te–Ge nearest across (its joined cell's furthest atom, of Ge, moved 0.25 Å)"], "bonding": "shortest distance across 2.80 Å (Te–Sc, the film's atom first); contacts within 1.17 times their covalent radii and 0.7 Å of both atoms' shortest: Te–Sc 21.4 per nm² at 2.80–3.10 Å", "structure": {"cell_A": [[5.889, 0.0, 0.0], [0.0, 7.926, 0.0], [0.0, 0.0, 44.8]], "symbols": "Sc Sc Ge Ge Sc Sc Sc Sc Ge Ge Ge Ge Sc Sc Sc Sc Sc Sc Ge Ge Sc Sc Sc Sc Ge Ge Ge Ge Sc Sc Sc Sc Te Te Hf Te Te Hf Te Te Te Te Hf Te Te Hf Te Te Te Te Hf Te Te Hf Te Te Te Te Hf Te Te Hf Te Te", "substrate_atoms": 32, "positions_from_the_learned_potential_A": [[4.41, 2.25, 6.89], [1.47, 5.68, 6.9], [4.42, 4.94, 7.0], [1.47, 2.98, 6.99], [4.42, 6.95, 8.63], [1.47, 0.97, 8.63], [0.0, 3.96, 9.24], [2.94, 3.96, 9.24], [1.48, 6.39, 9.56], [4.42, 1.54, 9.55], [4.42, 5.52, 11.11], [1.48, 2.4, 11.11], [0.0, 0.0, 11.49], [2.95, 0.0, 11.49], [1.47, 4.92, 12.12], [4.42, 3.01, 12.12], [4.42, 5.87, 13.77], [1.47, 2.05, 13.77], [4.42, 0.85, 13.77], [1.47, 7.08, 13.77], [4.42, 3.01, 15.4], [1.5, 4.92, 15.4], [5.88, 7.9, 16.06], [2.94, 0.03, 16.05], [1.47, 2.4, 16.46], [4.38, 5.52, 16.44], [4.44, 1.57, 17.9], [1.5, 6.38, 17.87], [0.05, 4.0, 18.25], [2.99, 3.92, 18.32], [1.3, 0.95, 18.99], [4.26, 7.01, 18.91], [0.98, 1.74, 37.91], [3.81, 1.73, 37.9], [2.39, 3.72, 36.25], [5.34, 3.71, 35.09], [2.39, 1.74, 34.07], [5.34, 1.73, 32.91], [3.92, 3.74, 31.28], [0.85, 3.69, 31.22], [2.4, 1.78, 27.86], [5.23, 1.7, 27.82], [3.8, 3.72, 26.18], [0.86, 3.75, 24.99], [3.88, 1.82, 23.98], [1.06, 1.67, 23.06], [4.57, 4.73, 20.59], [1.62, 3.35, 20.82], [0.98, 5.71, 37.91], [3.81, 5.69, 37.9], [2.39, 7.68, 36.25], [5.34, 7.68, 35.09], [2.39, 5.7, 34.07], [5.34, 5.69, 32.91], [3.92, 7.71, 31.28], [0.85, 7.65, 31.22], [2.4, 5.74, 27.86], [5.23, 5.66, 27.82], [3.8, 7.68, 26.18], [0.86, 7.55, 25.01], [3.76, 5.68, 23.98], [0.64, 5.63, 22.75], [5.38, 0.09, 21.32], [2.41, 7.56, 21.34]], "relaxed_positions_A": [[4.41, 2.25, 6.89], [1.47, 5.68, 6.9], [4.42, 4.94, 7.0], [1.47, 2.98, 6.99], [4.42, 6.95, 8.63], [1.47, 0.97, 8.63], [0.0, 3.96, 9.24], [2.94, 3.96, 9.24], [1.48, 6.39, 9.56], [4.42, 1.54, 9.55], [4.42, 5.52, 11.11], [1.48, 2.4, 11.11], [0.0, 0.0, 11.49], [2.95, 0.0, 11.49], [1.47, 4.92, 12.12], [4.42, 3.01, 12.12], [4.42, 5.87, 13.77], [1.47, 2.05, 13.77], [4.42, 0.85, 13.77], [1.47, 7.08, 13.77], [4.43, 3.01, 15.43], [1.49, 4.93, 15.43], [5.89, 7.9, 16.08], [2.93, 0.04, 16.06], [1.47, 2.4, 16.48], [4.38, 5.53, 16.46], [4.44, 1.57, 17.93], [1.5, 6.39, 17.91], [0.06, 4.01, 18.26], [3.0, 3.92, 18.33], [1.31, 0.96, 19.04], [4.28, 7.0, 18.92], [0.98, 1.73, 37.9], [3.81, 1.72, 37.89], [2.39, 3.71, 36.24], [5.34, 3.7, 35.08], [2.39, 1.73, 34.06], [5.34, 1.72, 32.91], [3.92, 3.73, 31.27], [0.85, 3.68, 31.22], [2.4, 1.77, 27.86], [5.23, 1.69, 27.81], [3.8, 3.71, 26.18], [0.85, 3.72, 24.97], [3.86, 1.81, 23.98], [1.07, 1.61, 23.05], [4.59, 4.75, 20.6], [1.62, 3.33, 20.83], [0.98, 5.7, 37.9], [3.81, 5.68, 37.89], [2.39, 7.67, 36.24], [5.34, 7.67, 35.08], [2.39, 5.69, 34.06], [5.34, 5.68, 32.91], [3.92, 7.69, 31.27], [0.85, 7.64, 31.22], [2.4, 5.73, 27.86], [5.23, 5.65, 27.81], [3.8, 7.67, 26.18], [0.86, 7.55, 25.03], [3.77, 5.68, 23.99], [0.65, 5.66, 22.77], [5.36, 0.1, 21.33], [2.38, 7.47, 21.33]], "largest_force_eV_per_A": 0.018}, "notes_on_the_results": {"warnings": ["The joined cell has rearranged, moving an atom of Te in HfTe₃ by 1.4 Å, and another search could end elsewhere."]}, "run_times": ["structure search with the learned potential PET-MAD and D3 (64 atoms): 179 s on 16 vCPUs (Intel Xeon).", "r²SCAN+rVV10 relaxation of a slab in our DFT code, 7 runs (32 to 64 atoms): 43 to 258 s each on 16 vCPUs (Intel Xeon).", "r²SCAN+rVV10 single point of a slab in our DFT code, 7 runs (32 to 64 atoms): 42 to 366 s each on 16 vCPUs (Intel Xeon)."]}